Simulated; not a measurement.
{"formula": "KFeO2", "space_group": "Pbca", "property": "relaxed structure and ground state", "method": {"name": "PBE+U (U = 3.5 eV on Fe)", "program": "dft", "in_general": "The crystal is relaxed with density functional theory in a plane-wave PAW code, using PBE+U, with spin. That is PBE, a GGA functional, with Dudarev's U of 2.4 eV on V, 2.8 eV on Cr, 3.9 eV on Mn, 3.5 eV on Fe, 3.32 eV on Co, 6.2 eV on Ni, 4.38 eV on Mo and 6.2 eV on W. DFT starts from a learned potential's guess (PET-MAD or PET-OMat) where that lies near the starting structure, and from the starting structure too where the guess goes far. A few collinear magnetic orders are tried wherever a moment survives, and the relaxation keeps the starting symmetry unless such an order, or an order of the orbitals, lowers it. All this is at 0 K, for perfectly ordered crystals, without zero-point energy, spin–orbit coupling or long-range dispersion forces. Each U acts on the metal's d orbitals, made orthogonal to its neighbours' orbitals. The values are those that Wang et al. use (2021, Sci. Rep. 11, 15496), but we refitted V's, Cr's and Fe's to measured enthalpies, since theirs act on other orbitals and are too strong on these. With a U the d electrons can settle in several states. So where a magnetic ion's electrons have a choice of orbitals, or a magnet has little or no gap, the DFT code searches for the lowest state within the cell. Where its orbitals have less symmetry than the crystal, the atoms are free to follow.", "caveats": ["The reference energies of O₂, F₂, Cl₂ and each metal with a U, and most values of U, were fitted to measured formation enthalpies, which may have included this crystal's."]}, "values": {"volume_Å3_per_atom": 16.37, "density_g_per_cm3": 3.22, "formation_energy_eV_per_atom": -1.792, "band_gap_eV": 2.96, "least_direct_gap_eV": 2.96, "magnetic_order": "antiferromagnetic", "net_spin_moment_μB_per_formula_unit": 0.0, "largest_atomic_spin_moment_μB": 3.57}, "structure": {"cell": {"a": 5.713, "b": 11.415, "c": 16.07}, "sites": [["K", "8c", 0.1708, 0.2321, 0.1876], ["K", "8c", 0.2577, 0.0036, 0.564], ["Fe", "8c", 0.1971, 0.2333, 0.4376], ["Fe", "8c", 0.2322, 0.5114, 0.8123], ["O", "8c", 0.0782, 0.5227, 0.2195], ["O", "8c", 0.1209, 0.7231, 0.0309], ["O", "8c", 0.1928, 0.5837, 0.4046], ["O", "8c", 0.2327, 0.169, 0.844]], "relaxed_in": "PBE+U (U = 3.5 eV on Fe)", "starting_structure": "a measured one from the Crystallography Open Database", "before_relaxation": {"space_group": "Pbca", "cell": {"a": 5.577, "b": 11.227, "c": 15.89}, "sites": [["K", "8c", 0.184, 0.238, 0.18], ["K", "8c", 0.242, 0.008, 0.572], ["Fe", "8c", 0.215, 0.237, 0.435], ["Fe", "8c", 0.243, 0.506, 0.817], ["O", "8c", 0.068, 0.519, 0.216], ["O", "8c", 0.091, 0.711, 0.017], ["O", "8c", 0.157, 0.584, 0.404], ["O", "8c", 0.218, 0.169, 0.839]]}}, "measured": ["Measured at an unlisted temperature: a = 5.577 Å, b = 11.227 Å and c = 15.890 Å (Tomkowicz and Szytuła, Journal of Physics and Chemistry of Solids 38, 1117, 1977; COD 1530885). The relaxed volume is 5.3% larger. In the measured cell, the relaxed fractional coordinates put the farthest atom 0.31 Å from its measured place. One K atom's 2 nearest K in the measured crystal lie at a mean of 3.31 Å, and in the relaxed one the same atoms lie at a mean of 3.51 Å. One K atom's nearest Fe in the measured crystal lies at 3.19 Å, and in the relaxed one those two lie 3.37 Å apart. Either the calculation or the measurement may be at fault, since published coordinates are often much less sure than the cell."], "notes_on_the_results": {"notes": ["Relaxed KFeO₂: space group Pbca, 64 atoms in the primitive cell, 16.37 Å³ per atom, 3.22 g/cm³", "Neighbours: K1 has 8 O at 2.78 to 3.44 Å, 1 K at 3.37 Å and 2 Fe at 3.37 and 3.44 Å [2 more O at 3.92 to 3.95 Å]. K2 has 6 O (4 at 2.72 to 2.76 and 2 at 3.24 to 3.42 Å), 1 Fe at 3.33 Å and 2 K at 3.37 and 3.45 Å [2 more O at 3.62 to 3.64 Å]. Fe1 and Fe2 have 4 O at 1.88 to 1.89 Å [FeO₄ tetrahedron, angles 106 to 115°]. O1 and O3 have 2 Fe at 1.88 to 1.89 Å (132 to 135° apart) and 4 K at 2.72 to 3.42 Å. O2 and O4 have 2 Fe at 1.88 to 1.89 Å (136 to 143° apart) and 3 K (2 at 2.76 to 2.79 and 1 at 3.24 to 3.44 Å). The shortest Fe–Fe distance is 3.45 Å.", "DFT ends in this structure both from the starting structure and from a learned potential's guess.", "Formation energy: −1.792 eV per atom, from bcc K (space group Im-3m), Fe's fitted energy and O₂'s fitted energy.", "Magnetism: antiferromagnetic, with no net moment. Spins are opposed in all of the Fe1–Fe2 pairs at 3.45 Å and in all of the Fe2–Fe2 pairs at 3.49 Å. The spins form alternating (001) layers, 2.0 Å apart. The pairs that O bridges at over 140° are Fe–O–Fe at 3.57 Å (143°), all opposed. The moments within atomic spheres, whose radii are about 0.4 of each atom's shortest bond and so grow with it, are Fe1 ±3.57, Fe2 ±3.56 μB.", "This is the lowest state found from 85 collinear starts. On the structure relaxed from parallel spins, rougher runs with fewer k-points give the states these energies in meV per Fe, by the share of pairs that are opposed: this order (all of Fe1–Fe2 at 3.46 Å, all of Fe2–Fe2 at 3.51 Å, all of Fe1–Fe1 at 3.53 Å and all of Fe1–Fe2 at 3.58 Å), −347; 3/4 of Fe1–Fe2 at 3.46 Å, all of Fe2–Fe2 at 3.51 Å, all of Fe1–Fe1 at 3.53 Å and 3/4 of Fe1–Fe2 at 3.58 Å, −306; all of Fe1–Fe2 at 3.46 Å, half of Fe2–Fe2 at 3.51 Å, all of Fe1–Fe1 at 3.53 Å and all of Fe1–Fe2 at 3.58 Å, −305; parallel, 0. With each relaxed and with the full k-points, this state lies 368 meV per Fe below parallel spins. The list leaves out further states, from −270 up.", "Occupations of the d shells' natural orbitals, out of 1 for each spin, with U = 3.5 eV on Fe: Fe1, majority 0.99 × 4, 0.98 and minority 0.25, 0.24 × 2, 0.15 × 2; Fe2, majority 0.99 × 4, 0.98 and minority 0.25, 0.24 × 2, 0.16, 0.15.", "Band gap (PBE+U): 2.96 eV, direct, at the zone-boundary point k = (0.5, 0, 0). Here k is in the reciprocal axes of the conventional cell."]}, "run_times": {"this_calculation": ["The learned potential PET-OMat, first guess at the structure, which DFT may not use (64 atoms): 15 s on 4 vCPUs (AMD EPYC).", "PBE+U single point, 16 runs (64 atoms): from 56 s (6 k-points, light settings) to 87 s (8 k-points, spin-polarised) on 4 vCPUs (AMD EPYC), summing to 20 min.", "PBE+U single point, 75 runs (spin-polarised): from 11 s (64 atoms, 6 k-points, light settings) to 2.0 min (64 atoms, 40 k-points) on 16 vCPUs, summing to 32 min.", "PBE+U relaxation, 3 runs (64 atoms, spin-polarised): from 47 s (8 k-points, 7 steps) to 71 s (6 k-points, 6 steps) on 16 vCPUs, summing to 2.9 min.", "PBE+U single point with band energies, 2 runs (64 atoms, 40 k-points, spin-polarised): 4.2 min (bands at 40 k-points) and 5.2 min (bands at 22 k-points) on 16 vCPUs.", "Together these used 13 vCPU-hours."]}}